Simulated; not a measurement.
{"formula": "Cs2ZnVS4", "space_group": "Fddd", "property": "refractive index and optical absorption", "method": {"name": "r²SCAN+rVV10 by independent particles, moved to HSE06's gap, without excitons, local fields, phonons or spin–orbit coupling", "program": "dft", "known_error": "We have no test on magnets, and in our tests on 54 other crystals with direct gaps over 1.2 eV, it missed the refractive index measured below the gap by 3% on average."}, "notes": ["HSE06 can open a false gap in a magnetic chalcogenide, pnictide or intermetallic compound of V, Cr, Fe, Co or Ni that is really a metal, or make a real gap far too wide: in one of our tests three times the measured one.", "The onsets share the error of HSE06's gap. In our tests on 44 magnetic insulators of 3d metals, HSE06 missed the measured gap, mostly an edge of absorption, by 0.7 eV on average, and was usually too wide.", "The remaining notes are on the crystal's structure and ground state.", "Without a U, the gap in r²SCAN+rVV10 of a compound with moments on an open d shell can be several times too narrow.", "r²SCAN+rVV10 can choose the wrong magnetic order, or give one to a crystal that really has none."], "caution": "Some of these results are doubtful; see the notes after them.", "structure": {"origin_choice": 2, "cell": {"a": 5.713, "b": 13.636, "c": 24.334}, "sites": [["Cs", "16g", 0.125, 0.125, 0.3006], ["Zn", "8a", 0.125, 0.125, 0.125], ["V", "8b", 0.125, 0.125, 0.625], ["S", "32h", 0.1093, 0.2824, 0.8241]], "relaxed_in": "r²SCAN+rVV10", "starting_structure": "a calculated one from the Alexandria database"}, "values": {"refractive_index_at_long_wavelengths": 2.04, "electronic_permittivity": 4.16, "refractive_index_at_589_nm": 2.19, "refractive_index_at_589_nm_by_polarisation": {"along a": 2.33, "along b": 2.11, "along c": 2.13}, "birefringence_at_long_wavelengths": 0.202, "birefringence_at_589_nm": 0.233, "abbe_number": null, "onset_of_direct_absorption_at_1_per_μm_eV": 2.2, "onset_above_band_gap_eV": 0.04, "onset_of_direct_absorption_at_10_per_μm_eV": 2.78, "direct_absorption_at_589_nm_per_μm": 0, "efficiency_of_an_ideal_solar_cell_0.5_μm_thick_by_direct_absorption_percent": 9.7}, "ground_state": {"method": "r²SCAN+rVV10", "program": "dft", "energy_above_hull_meV_per_atom": 48, "magnetic_order": "antiferromagnetic"}, "notes_on_the_results": {"notes": ["Every transition is moved up by 1.63 eV, which makes the least direct gap 2.20 eV, as in HSE06. The band gap in HSE06 is 2.16 eV, and without phonons nothing is absorbed between the two.", "The transition across r²SCAN+rVV10's least direct gap is forbidden or nearly so: its Kane energy 2|p|²/m is under 0.01 eV. The first transition at that point whose mean Kane energy is 1 eV or more lies 2.76 eV higher.", "Some polarisation reaches 1 per μm at 2.20 eV, and each has done so by 2.72 eV. But they don't all reach it at once until 3.44 eV. By axis, it is first reached at 2.24 eV along a, 2.20 eV along b and 2.20 eV along c.", "Up to 9 eV, the mean ε₂, smoothed by 0.1 eV, has 5 peaks, of which the lowest in energy and the most prominent are 0.90 at 2.8 eV, 2.2 at 3.9 eV, 5.7 at 6.7 eV and 4.5 at 7.6 eV.", "The mean index rises by 0.0615 from 656 to 486 nm, for an Abbe number of 19.5, which doesn't count, since the crystal absorbs at or near those wavelengths.", "Sunlight (AM1.5G) offers 11.3 mA/cm² above the band gap of 2.16 eV, of which a film 500 nm thick on a mirror, with no reflection at its front, absorbs 5.7. With only the radiative loss of a perfect absorber with that gap, a film's efficiency would be 9.7%. That is as uncertain as the absorption near the edge.", "The shift exceeds the gap that it corrects, so the strength of the absorption near the edge is uncertain. Where that absorption is strong, the index is uncertain too, even at long wavelengths. In a magnet one shift for all transitions is crude, and those within an ion's own shell, which colour many such crystals, are missing.", "The order of its spins splits polarisations that the given structure makes alike, so the spread of the onsets is unsure, and the birefringence may owe something to that order."]}, "run_times": {"this_property": ["HSE06 single point with band energies (32 atoms, 6 k-points, bands at 7 k-points, spin-polarised): 99 s on 32 vCPUs (Intel Xeon).", "r²SCAN+rVV10 single point with independent-particle optics (32 atoms, 120 k-points, 320 bands, k·p interpolation between the k-points, spin-polarised): 14 min on 16 vCPUs (Intel Xeon).", "r²SCAN+rVV10 single point with independent-particle optics (32 atoms, 120 k-points, 1 k-point for the optics, 70 empty bands, spin-polarised): 6.1 min on 16 vCPUs (Intel Xeon).", "Together these used 6.2 vCPU-hours."]}}